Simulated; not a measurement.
{"formula": "Rb3Y(AsO4)2", "space_group": "P-3m1", "property": "effective masses", "method": {"name": "r²SCAN without spin–orbit coupling or phonons, as the bare bands' conductivity masses, averaged over each edge's carriers at 300 K", "program": "The DFT code and BoltzTraP2 26.3.1", "known_error": "We have no test on bands as narrow as its holes', whose masses depend strongly on the functional, and whose real carriers often hop as small polarons, while in our tests the electrons' masses of 12 semiconductors were 8% off HSE06's."}, "notes": ["A carrier's mass is the harmonic mean over directions.", "The distance to the next band is the least at one k-point, among the states within 0.1 eV of the edge.", "The remaining notes are on the crystal's structure and ground state.", "The gap in r²SCAN is typically 20 to 30% too narrow, by our tests."], "values": {"electron_mass_mₑ": 0.46, "electron_masses_by_direction_mₑ": {"in the ab plane": 0.45, "along c": 0.49}, "electron_density_of_states_mass_mₑ": 0.45, "effective_density_of_conduction_states_at_300_K_per_cm3": 7.7e+18, "conduction_bottom_at": "Γ", "distance_to_the_next_conduction_band_eV": 1.26, "hole_mass_mₑ": 7.9, "hole_masses_by_direction_mₑ": {"in the ab plane": 10, "along c": 5.2}, "hole_density_of_states_mass_mₑ": 9.1, "effective_density_of_valence_states_at_300_K_per_cm3": 6.9e+20, "valence_top_at": "K", "distance_to_the_next_valence_band_eV": 0.0}, "structure": {"cell": {"a": 5.922, "c": 7.964}, "sites": [["Rb", "1a", 0, 0, 0], ["Rb", "2d", "1/3", "2/3", 0.285], ["Y", "1b", 0, 0, 0.5], ["As", "2d", "1/3", "2/3", 0.7408], ["O", "2d", "1/3", "2/3", 0.948], ["O", "6i", 0.1784, 0.8216, 0.6632]], "relaxed_in": "r²SCAN", "starting_structure": "a calculated one, made by putting other elements into a structure from the Materials Project or the Crystallography Open Database and relaxing it with the learned potential PET-OMat"}, "ground_state": {"method": "r²SCAN", "program": "dft", "energy_above_hull_meV_per_atom": 7, "magnetic_order": "none"}, "notes_on_the_results": {"notes": ["The remaining notes are on the crystal's structure and ground state.", "The crystal lies 7 meV per atom above another structure of this formula, one built by analogy with a form of K₃LaAs₂O₈, in space group P2_1/m."]}, "run_times": {"this_property": ["r²SCAN single point with band energies (14 atoms, 36 k-points, bands at 38 k-points): 17 s on 4 vCPUs (Intel Xeon).", "r²SCAN single point with band energies, 4 runs (14 atoms, 36 k-points): from 7 s (bands at 320 k-points) to 20 s (bands at 232 k-points) on 16 vCPUs, summing to 51 s.", "BoltzTraP2, band interpolation and Boltzmann transport (14 atoms, 6 bands, 315 irreducible k-points): 7 s on 4 vCPUs (Intel Xeon).", "Together these used 15 vCPU-minutes."]}}